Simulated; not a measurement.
{"formula": "CaSO3", "space_group": "Ama2", "property": "band gap under pressure", "method": {"name": "r²SCAN, from cells of slightly less and more volume with the shape and atoms relaxed, at 0 K", "program": "dft", "known_error": "In our tests of r²SCAN on nine mostly stiff crystals without moments, the gap's dE/d ln V was on average 1.0 eV from the measured one and its dE/dP 7 meV per GPa, though a soft crystal's error per GPa can be many times that."}, "notes": ["The remaining notes are on the crystal's structure and ground state.", "The gap in r²SCAN is typically 20 to 30% too narrow, by our tests."], "caution": "Some of these results are doubtful; see the notes after them.", "values": {"gap_slope_with_pressure_meV_per_GPa": 2.6, "gap_slope_with_log_volume_eV": -0.17, "least_direct_gap_slope_with_log_volume_eV": -0.14, "hydrostatic_bulk_modulus_GPa": 67.0}, "structure": {"cell": {"a": 8.321, "b": 7.001, "c": 4.793}, "sites": [["Ca", "4a", 0, 0, 0], ["S", "4b", 0.25, 0.0731, 0.4666], ["O", "4b", 0.25, 0.0747, 0.7865], ["O", "8c", 0.1008, 0.1893, 0.3868]], "relaxed_in": "r²SCAN", "starting_structure": "a calculated one from the Alexandria database"}, "ground_state": {"method": "r²SCAN", "program": "dft", "energy_above_hull_meV_per_atom": 142, "band_gap_eV": 5.21, "magnetic_order": "none"}, "notes_on_the_results": {"notes": ["With 2% less and more volume (steps of 0.02 in ln V), and the shape and atoms relaxed, the pressure changes by +1.40 and −1.28 GPa, which is a bulk modulus of 67.0 GPa. Each 1% of volume changes a by 0.16%, b by 0.47% and c by 0.37%.", "The r²SCAN gap changes by +1 meV when squeezed and by −6 meV when stretched, so dE/d ln V is −0.17 eV and dE/dP is 2.6 meV per GPa. The two sides differ, so that slope is rough.", "The least direct gap changes by 0 meV when squeezed and by −6 meV when stretched, so its dE/d ln V is −0.14 eV and its dE/dP is 2.0 meV per GPa. The two sides differ, so that slope is rough.", "A slope of under 1 eV in the volume is within the method's error, so even its sign is unsure.", "The remaining notes are on the crystal's structure and ground state.", "Another structure of this formula, one built by analogy with a form of CaSeO₃, in space group P2_1/c, lies 57 meV per atom below the crystal."]}, "run_times": {"this_property": ["r²SCAN relaxation in a fixed cell, 6 runs (10 atoms, 288 k-points): from 9 s (2 steps) to 26 s (7 steps) on 16 vCPUs (Intel Xeon), summing to 1.7 min.", "r²SCAN single point with band energies, 3 runs (10 atoms, bands at 56 k-points): from 19 s (96 k-points) to 19 s (72 k-points) on 4 vCPUs (Intel Xeon), summing to 57 s.", "Together these used 30 vCPU-minutes."]}}